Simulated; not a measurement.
{"material": "amorphous Fe₆₃Ni₂₃Hf₁₄", "nominal_atomic_percent": {"Fe": 63.0, "Hf": 14.0, "Ni": 23.0}, "how_its_cells_were_made": "The learned potential PET-OMat-S 1.0 cooled 4 melts of about 100 atoms (starting temperature 1600 to 2000 K) at 13 to 16 K/ps, with its pressure corrected to DFT's, to 45% of their starting temperature, and then to 300 K in a few ps. VASP, in r²SCAN at one k-point, with collinear spin from a ferromagnetic start, then relaxed each glass's atoms and volume at 0 K. So fast a quench leaves more disorder than a real glass has, and the composition may really crystallise or unmix.", "cell": "Number 2 of 4. One cell's values scatter about the glass's.", "atoms_in_the_cell": {"Fe": 63, "Hf": 14, "Ni": 23}, "structure": {"method": "A learned potential's quench, relaxed in r²SCAN by VASP.", "cubic_cell_side_angstrom": 10.897, "positions_angstrom": {"Fe": [[10.26, 6.72, 8.73], [1.12, 3.73, 5.6], [9.33, 4.54, 8.22], [5.7, 8.9, 1.31], [5.87, 5.05, 10.75], [6.35, 6.99, 6.59], [4.73, 9.47, 3.42], [3.91, 2.99, 2.9], [7.96, 8.0, 2.18], [6.64, 1.89, 2.39], [4.5, 0.75, 2.53], [10.07, 10.47, 10.4], [0.06, 10.42, 3.45], [9.39, 8.13, 4.34], [7.6, 5.69, 1.56], [0.93, 3.12, 1.21], [8.81, 6.35, 6.31], [10.1, 9.94, 5.81], [0.64, 5.63, 1.99], [4.16, 7.13, 0.28], [2.87, 1.32, 0.82], [4.61, 5.33, 6.99], [7.47, 3.29, 0.73], [9.37, 9.9, 1.71], [3.47, 5.36, 9.71], [7.17, 6.33, 4.14], [8.09, 8.59, 6.33], [10.7, 7.8, 6.71], [7.91, 0.11, 6.66], [6.77, 8.98, 8.38], [4.3, 8.38, 7.39], [3.56, 3.48, 5.55], [3.46, 9.61, 1.01], [0.97, 9.33, 0.97], [1.46, 0.06, 5.47], [4.9, 2.87, 0.43], [7.95, 3.89, 3.26], [6.92, 8.75, 4.16], [5.32, 6.66, 8.87], [5.59, 2.71, 4.36], [7.88, 6.87, 8.6], [7.86, 2.02, 4.98], [5.8, 4.32, 2.33], [3.81, 1.64, 9.03], [4.84, 8.9, 9.84], [9.35, 5.97, 3.12], [2.47, 4.24, 7.78], [6.94, 4.64, 7.82], [0.55, 0.69, 1.19], [4.84, 7.51, 4.83], [7.74, 9.42, 10.7], [10.36, 1.52, 5.41], [3.51, 10.78, 7.11], [6.85, 2.54, 9.37], [0.24, 6.2, 4.61], [3.21, 9.22, 5.22], [5.48, 6.78, 2.37], [6.28, 0.35, 4.42], [0.22, 3.0, 7.77], [4.85, 3.76, 8.87], [4.45, 5.25, 4.09], [2.19, 1.87, 6.93], [3.87, 0.79, 4.92]], "Hf": [[9.46, 1.81, 2.59], [2.44, 10.32, 9.57], [2.27, 7.21, 8.69], [5.78, 1.99, 6.89], [1.65, 1.92, 3.53], [9.31, 4.04, 5.6], [2.54, 6.43, 5.79], [9.64, 7.31, 0.26], [9.57, 2.41, 10.12], [5.63, 0.43, 0.01], [10.68, 0.3, 7.92], [3.22, 4.89, 1.34], [0.62, 4.83, 10.07], [2.7, 7.56, 2.86]], "Ni": [[5.67, 9.72, 6.05], [1.0, 8.56, 4.69], [1.66, 9.18, 7.11], [8.64, 10.68, 4.15], [8.03, 0.35, 9.04], [9.64, 4.34, 1.26], [2.39, 10.27, 3.08], [6.53, 4.5, 5.49], [2.11, 4.74, 3.7], [0.42, 8.73, 9.43], [2.69, 3.27, 10.24], [7.07, 10.45, 2.28], [5.42, 10.84, 8.39], [6.79, 7.27, 10.77], [8.34, 5.09, 10.21], [10.86, 7.87, 2.52], [1.65, 7.13, 0.33], [8.63, 2.29, 7.51], [0.44, 5.44, 7.13], [8.14, 0.84, 0.56], [9.18, 9.07, 8.45], [1.07, 1.65, 9.8], [10.71, 3.88, 3.45]]}}, "density": {"method": "The volume that VASP's r²SCAN gave after the learned potential's quench.", "known_error": "Against 31 measured amorphous metals it was 3% high on average, and its root-mean-square error in a change was 9%.", "g_per_cm3": 9.45}}